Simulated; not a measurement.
{"formula": "Na2MgPt2O6", "space_group": "C2/m", "property": "refractive index and optical absorption", "method": {"name": "r²SCAN by independent particles, moved to HSE06's gap, without excitons, local fields, phonons or spin–orbit coupling", "program": "dft", "known_error": "In our tests on 54 crystals with direct gaps over 1.2 eV, it missed the refractive index measured below the gap by 3% on average, while Abbe numbers were about a quarter too high, and absorption near the edge was often only half the measured."}, "notes": ["If p, d or f levels of Pt form a band edge, spin–orbit coupling mixes them, which can brighten a weak or forbidden transition, though not one that parity forbids.", "If this gap lies between the filled and the empty d levels of Pt, excitations within that shell can absorb light far below it.", "The onsets share the error of HSE06's gap. We have no test on such crystals, and in our tests on nine compounds of Pd, Pt or Ir without moments, none an oxide, fluoride or chloride, HSE06 missed the measured gap by 0.3 eV on average, either way.", "Coordinates of k are in the reciprocal axes of the conventional cell.", "The remaining notes are on the crystal's structure and ground state.", "In our tests on compounds of Rh, Ir, Pd, Pt or Au with oxygen or a halogen, the gap in r²SCAN was typically 30 to 50% narrower than HSE06's, which may itself be too wide."], "caution": "Some of these results are doubtful; see the notes after them.", "structure": {"cell": {"a": 5.277, "b": 9.269, "c": 5.644, "beta": 108.39}, "sites": [["Na", "4g", 0, 0.1653, 0], ["Mg", "2c", 0, 0, 0.5], ["Pt", "4h", 0, 0.3347, 0.5], ["O", "4i", 0.2698, 0, 0.3071], ["O", "8j", 0.2331, 0.1729, 0.694]], "relaxed_in": "r²SCAN", "starting_structure": "a calculated one from the Alexandria database"}, "values": {"refractive_index_at_long_wavelengths": 2.12, "electronic_permittivity": 4.5, "refractive_index_at_589_nm": 2.19, "refractive_index_at_589_nm_by_polarisation": {"perpendicular to the ab plane": 1.99, "along b": 2.28, "along a": 2.29}, "birefringence_at_long_wavelengths": 0.266, "birefringence_at_589_nm": 0.302, "abbe_number": 21, "onset_of_direct_absorption_at_1_per_μm_eV": 4.0, "onset_above_band_gap_eV": 0.3, "onset_of_direct_absorption_at_10_per_μm_eV": 4.26, "direct_absorption_at_589_nm_per_μm": 0, "efficiency_of_an_ideal_solar_cell_0.5_μm_thick_by_direct_absorption_percent": 0.0}, "ground_state": {"method": "r²SCAN", "program": "dft", "energy_above_hull_meV_per_atom": 0, "magnetic_order": "none"}, "notes_on_the_results": {"notes": ["Every transition is moved up by 1.35 eV, which makes the least direct gap 4.00 eV, as in HSE06. The band gap in HSE06 is 3.70 eV, and without phonons nothing is absorbed between the two.", "The transition across r²SCAN's least direct gap, at a point near k = (0.17, 0.92, 0.31), is weak: its Kane energy 2|p|²/m is 0.09 eV, as a mean over polarisations. The first transition at that point whose mean Kane energy is 1 eV or more lies 1.85 eV higher.", "The polarisations' onsets lie close together: their spread, from where one reaches 1 per μm to where all do, is 0.03 eV.", "Up to 11 eV, the mean ε₂, smoothed by 0.1 eV, has 5 peaks, of which the lowest in energy and the most prominent are 3.4 at 4.7 eV, 9.5 at 6.8 eV, 9.4 at 7.2 eV and 3.9 at 8.7 eV.", "Spin–orbit coupling, which is left out, narrows the least direct gap by 0.14 eV, and may move the onsets by as much."]}, "run_times": {"this_property": ["HSE06 single point with band energies (11 atoms, 80 k-points, bands at 6 k-points): 37 s on 16 vCPUs (Intel Xeon).", "r²SCAN single point with independent-particle optics (11 atoms, 135 k-points, 91 bands, k·p interpolation between the k-points): 82 s on 4 vCPUs (Intel Xeon).", "r²SCAN single point with independent-particle optics (11 atoms, 135 k-points, 1 k-point for the optics, 27 empty bands): 23 s on 4 vCPUs (Intel Xeon).", "Together these used 17 vCPU-minutes."]}}